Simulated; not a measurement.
{"material": "amorphous SiO₂/largely crystalline HfO₂ with an oxide layer of 50% Rb and 50% Ta", "family": "dipole layers between amorphous silica and largely crystalline hafnia", "design": {"dopant": "Rb", "codopant": "Ta", "share": 50}, "added_cations_1e14_per_cm2": {"Rb": 3.63, "Ta": 3.63}, "method": "Learned potentials made this structure. NEP89 quenched the two films, and PET-MAD relaxed them, and then, with every mass set to 25 u, melted the middle of the stack at 5000 K, held it at 3200 K for 4.5 ps, cooled it to 1400 K in 9 ps and then to 100 K, and relaxed it. r²SCAN at 500 eV (PAW, Γ point, dipole correction) then relaxed it for up to 12 steps, towards 0.12 eV/Å. Atoms tagged 0 stayed where the potentials put them, and those tagged 2 moved as one body. The undoped stacks' and crystalline oxides' values were calculated beforehand in the DFT code, with the same PAW files. A threshold shift is the vacuum step of a blank, which is the same stack with a layer of HfO₂, less this stack's.", "check_against_measurements": "This method missed its check: for six elements, differences between mean shifts were 0.32 V off, where 0.25 was allowed and predicting no change gives 0.44. That supports a large change's direction, and not its size. The other quantities are unchecked. No measured shift was compared for Rb.", "limits": "There is no silicon channel, gate metal or fixed charge, and the layer was put at the interface by hand. The potentials have no explicit long-range electrostatics. PET-MAD's energies favour large dipoles more than r²SCAN's do, so it probably exaggerates differences between layers. The slab's free faces can set its gap. The melt's height is fixed by an assumed volume for each oxide, which the added thickness mostly repeats.", "note": "This is one small glass. Its step scatters from glass to glass by 0.6 to 1.2 V, depending on the layer, so only the mean of many is a prediction. A state's shares are as the DFT code divides it among the atoms, and another division would give other shares.", "zero_of_the_shifts": "The blank only adds HfO₂ to HfO₂, which should shift nothing, yet its vacuum step lies 0.26 ± 0.05 V from that of the stack with no layer, for an unknown cause. So the zero of these shifts is unsure by about that much, and those from the blank were mostly more negative than the measured ones.", "threshold_shift_of_all_cells_V": {"mean": -1.18, "standard_error": 0.084, "cells": 128, "mean_from_the_stack_with_no_layer": -0.916}, "r2SCAN": {"vacuum_step_hafnia_less_silica_eV": -2.337, "slab_gap_eV": 2.457, "highest_filled_state_shares": {"O": 0.92, "Si": 0.04, "Hf": 0.0, "Ta": 0.0, "Rb": 0.03}, "lowest_empty_state_shares": {"O": 0.35, "Si": 0.0, "Hf": 0.12, "Ta": 0.52, "Rb": 0.0}, "threshold_shift_V": -0.049, "largest_force_left_eV_per_angstrom": 0.999, "dopants": {"Rb": {"effective_coordination_number": 6.47, "oxygen_bond_angstrom": 2.969, "share_of_its_oxygens_on_Si": 0.64, "share_of_its_oxygens_on_Hf": 0.36}, "Ta": {"effective_coordination_number": 4.84, "oxygen_bond_angstrom": 1.928, "share_of_its_oxygens_on_Si": 0.15, "share_of_its_oxygens_on_Hf": 0.7}}, "Si_O_Si_bridges": 44, "oxygens_on_one_Si": 8, "O_O_bonds": 0}, "structure_from_the_learned_potentials": {"cell_angstrom": [10.5, 10.5, 30.0], "elements": "O Si Si Si O O O Si O O O Si Si O Si O Si Si Si O Si O O Si O O O Si Si O O O O O Si O O Si O O Si O O O O Si O O Si O O O O Si O Si O O O Si Si O O Si O O O O O O O O Hf O O Hf O O O O Hf O O Hf Hf O Hf O O O Hf O Hf O O O O O Hf O Hf O O O Hf O O Hf O O Hf Hf O O Hf O O O O Hf Hf O O O O Hf O Hf O O Hf O O O Hf O O O Hf O Hf O O Hf Ta Rb Ta O O Ta O O Rb O Ta O O O O O O Rb Rb O", "tags": "11100011111001000110111001011001110001011000001100101011000001110010000121212211121221122211111221212111221211112122221122111122221211222222112111111111111111111111", "positions_angstrom": [[4.456, 6.291, 10.831], [3.404, 4.976, 11.075], [6.417, 7.368, 9.444], [1.159, 3.825, 6.233], [6.919, 7.622, 6.249], [6.469, 1.469, 6.47], [10.029, 3.98, 10.066], [9.402, 2.676, 10.8], [8.449, 10.346, 14.036], [7.791, 10.444, 11.396], [4.039, 9.88, 11.691], [8.874, 3.632, 6.559], [10.361, 4.846, 8.734], [2.164, 7.886, 15.428], [3.841, 4.795, 6.037], [1.033, 4.197, 7.82], [7.846, 0.888, 7.148], [7.234, 0.96, 10.228], [4.68, 9.9, 10.178], [4.77, 3.497, 5.638], [7.749, 6.596, 12.107], [10.059, 1.276, 10.322], [4.195, 7.604, 13.131], [8.081, 8.376, 7.133], [1.217, 0.791, 8.47], [8.909, 5.554, 12.553], [1.856, 8.238, 7.651], [4.557, 9.201, 13.083], [0.548, 0.019, 9.756], [8.982, 2.022, 6.852], [10.392, 9.069, 9.103], [1.875, 5.149, 11.041], [5.573, 8.547, 10.177], [6.384, 6.253, 12.919], [2.26, 1.358, 7.367], [3.602, 4.779, 7.636], [3.718, 9.927, 8.86], [7.688, 9.594, 12.758], [2.317, 4.683, 5.445], [7.779, 2.449, 10.612], [0.098, 4.134, 16.081], [7.567, 8.204, 8.692], [1.594, 2.268, 6.218], [10.159, 4.002, 5.607], [4.715, 6.122, 5.715], [6.066, 3.047, 6.521], [4.037, 4.903, 12.691], [5.621, 0.737, 10.174], [0.318, 7.854, 8.126], [0.245, 6.421, 8.9], [7.878, 3.874, 14.348], [8.157, 9.908, 6.592], [10.496, 4.344, 14.464], [4.162, 3.597, 8.579], [9.612, 2.998, 12.406], [4.854, 6.31, 12.417], [7.372, 3.883, 5.997], [3.384, 2.216, 8.18], [7.768, 0.681, 8.733], [3.17, 9.232, 7.484], [5.41, 7.195, 6.725], [4.06, 3.796, 10.161], [7.279, 6.509, 10.547], [9.176, 4.186, 13.443], [5.585, 6.609, 8.24], [2.811, 0.039, 6.591], [1.396, 10.083, 10.991], [9.612, 7.793, 7.006], [8.996, 4.578, 7.881], [4.389, 8.449, 6.793], [5.712, 3.369, 8.093], [6.158, 9.417, 13.225], [4.167, 0.042, 24.127], [4.36, 6.906, 18.978], [5.64, 0.043, 22.742], [2.953, 0.24, 20.494], [2.875, 8.8, 24.499], [8.16, 7.041, 22.547], [9.717, 0.851, 16.796], [6.911, 8.683, 20.895], [0.437, 9.332, 19.13], [8.163, 3.542, 22.548], [2.039, 8.859, 17.764], [4.168, 3.542, 24.129], [6.752, 5.295, 23.033], [4.486, 4.388, 19.801], [0.414, 5.071, 19.238], [5.635, 7.044, 22.739], [0.068, 1.792, 24.55], [0.068, 8.794, 24.552], [7.268, 3.899, 16.274], [4.116, 9.051, 20.294], [8.131, 3.634, 20.348], [7.393, 1.818, 20.87], [1.904, 5.287, 20.805], [2.914, 0.043, 22.541], [5.315, 8.791, 24.555], [1.658, 8.878, 20.804], [9.419, 3.542, 24.13], [1.305, 6.917, 18.992], [1.501, 5.297, 23.028], [1.686, 1.782, 21.041], [9.754, 0.52, 19.326], [7.226, 3.882, 18.574], [1.505, 1.794, 23.026], [0.384, 7.046, 22.737], [9.545, 5.256, 20.705], [6.755, 1.792, 23.035], [7.62, 9.055, 16.478], [4.717, 9.349, 17.266], [5.611, 8.763, 18.981], [8.3, 6.96, 20.376], [5.639, 3.544, 22.742], [6.938, 5.34, 20.78], [1.504, 8.795, 23.025], [0.388, 0.044, 22.736], [0.066, 5.294, 24.552], [5.313, 5.294, 24.555], [9.28, 6.329, 18.479], [2.995, 3.351, 20.468], [9.417, 7.043, 24.129], [8.166, 0.036, 22.549], [4.167, 1.697, 20.219], [2.522, 0.611, 16.254], [9.976, 8.626, 17.562], [8.077, 10.427, 20.369], [2.912, 3.545, 22.545], [9.422, 0.04, 24.128], [8.126, 5.295, 24.503], [8.128, 1.795, 24.504], [0.924, 7.349, 16.834], [2.872, 5.299, 24.498], [1.674, 0.595, 18.832], [5.34, 4.364, 16.93], [6.753, 8.793, 23.032], [2.908, 7.052, 22.543], [0.387, 3.545, 22.737], [2.876, 1.796, 24.498], [4.164, 7.045, 24.128], [5.316, 1.792, 24.555], [2.871, 7.21, 20.286], [9.166, 4.027, 16.77], [8.126, 8.792, 24.505], [5.723, 5.296, 18.656], [0.397, 1.896, 18.203], [2.017, 1.493, 12.696], [8.393, 7.284, 16.974], [3.868, 9.844, 14.363], [6.969, 7.218, 18.71], [3.155, 9.467, 16.182], [9.404, 8.666, 20.317], [8.299, 8.097, 12.49], [4.795, 1.724, 17.588], [7.233, 5.982, 16.357], [8.228, 0.25, 15.904], [0.858, 2.763, 16.528], [0.966, 5.273, 16.915], [1.703, 3.391, 18.89], [9.799, 3.121, 19.217], [9.711, 6.982, 15.714], [6.816, 10.345, 18.882], [0.894, 7.547, 11.933], [3.356, 5.138, 15.289], [7.121, 1.708, 16.102]]}, "structure_after_r2SCAN": {"cell_angstrom": [10.5, 10.5, 30.0], "elements": "O Si Si Si O O O Si O O O Si Si O Si O Si Si Si O Si O O Si O O O Si Si O O O O O Si O O Si O O Si O O O O Si O O Si O O O O Si O Si O O O Si Si O O Si O O O O O O O O Hf O O Hf O O O O Hf O O Hf Hf O Hf O O O Hf O Hf O O O O O Hf O Hf O O O Hf O O Hf O O Hf Hf O O Hf O O O O Hf Hf O O O O Hf O Hf O O Hf O O O Hf O O O Hf O Hf O O Hf Ta Rb Ta O O Ta O O Rb O Ta O O O O O O Rb Rb O", "tags": "11100011111001000110111001011001110001011000001100101011000001110010000121212211121221122211111221212111221211112122221122111122221211222222112111111111111111111111", "positions_angstrom": [[4.285, 6.3, 10.926], [3.512, 4.831, 11.286], [6.399, 7.393, 9.417], [1.159, 3.825, 6.233], [6.919, 7.622, 6.249], [6.469, 1.469, 6.47], [10.087, 3.996, 10.07], [9.328, 2.691, 10.685], [8.025, 10.365, 14.21], [7.714, 10.637, 11.5], [3.891, 9.786, 11.593], [8.874, 3.632, 6.559], [10.361, 4.846, 8.734], [1.535, 7.881, 14.996], [3.841, 4.795, 6.037], [1.033, 4.197, 7.82], [7.846, 0.888, 7.148], [7.182, 1.012, 10.207], [4.659, 9.896, 10.166], [4.77, 3.497, 5.638], [7.72, 6.759, 12.04], [9.985, 1.295, 10.227], [4.022, 7.54, 13.177], [8.081, 8.376, 7.133], [1.217, 0.791, 8.47], [8.818, 5.618, 12.364], [1.856, 8.238, 7.651], [4.379, 9.143, 12.998], [0.51, 0.034, 9.74], [8.982, 2.022, 6.852], [10.392, 9.069, 9.103], [1.995, 4.785, 11.711], [5.563, 8.553, 10.162], [6.397, 6.564, 12.948], [2.26, 1.358, 7.367], [3.602, 4.779, 7.636], [3.718, 9.927, 8.86], [7.523, 9.681, 12.796], [2.317, 4.683, 5.445], [7.711, 2.542, 10.437], [-0.481, 4.139, 15.847], [7.567, 8.204, 8.692], [1.594, 2.268, 6.218], [10.159, 4.002, 5.607], [4.715, 6.122, 5.715], [6.066, 3.047, 6.521], [4.442, 4.774, 12.754], [5.576, 0.748, 10.174], [0.318, 7.854, 8.126], [0.245, 6.421, 8.9], [7.483, 3.887, 13.926], [8.157, 9.908, 6.592], [10.122, 4.398, 14.262], [4.162, 3.597, 8.579], [9.44, 2.977, 12.288], [4.884, 6.343, 12.462], [7.372, 3.883, 5.997], [3.384, 2.216, 8.18], [7.768, 0.681, 8.733], [3.17, 9.232, 7.484], [5.41, 7.195, 6.725], [4.051, 3.798, 10.16], [7.202, 6.513, 10.518], [8.883, 4.209, 13.194], [5.585, 6.609, 8.24], [2.811, 0.039, 6.591], [1.279, 10.125, 11.032], [9.612, 7.793, 7.006], [8.996, 4.578, 7.881], [4.389, 8.449, 6.793], [5.712, 3.369, 8.093], [5.967, 9.353, 13.078], [3.51, 0.222, 23.59], [3.702, 7.142, 18.325], [4.982, 0.223, 22.205], [2.354, 0.391, 19.95], [2.217, 8.98, 23.962], [7.502, 7.222, 22.01], [9.04, 1.052, 16.715], [6.213, 8.954, 20.31], [-0.224, 9.426, 18.641], [7.505, 3.722, 22.012], [1.36, 8.922, 17.295], [3.51, 3.723, 23.592], [6.094, 5.476, 22.496], [3.758, 4.606, 19.05], [-0.245, 5.237, 18.86], [4.977, 7.224, 22.203], [-0.589, 1.972, 24.013], [-0.59, 8.974, 24.015], [6.648, 3.837, 15.77], [3.514, 9.19, 19.795], [7.383, 3.813, 19.836], [6.699, 1.956, 20.317], [1.3, 5.487, 20.309], [2.256, 0.224, 22.004], [4.658, 8.972, 24.018], [1.039, 9.049, 20.284], [8.762, 3.722, 23.593], [0.568, 7.114, 18.565], [0.843, 5.477, 22.491], [1.067, 1.943, 20.482], [9.249, 0.655, 19.143], [6.488, 4.06, 18.057], [0.847, 1.975, 22.489], [-0.274, 7.226, 22.2], [8.849, 5.449, 20.273], [6.097, 1.973, 22.498], [6.75, 8.91, 16.026], [3.925, 9.75, 16.985], [4.986, 8.918, 18.423], [7.614, 7.085, 19.853], [4.982, 3.724, 22.206], [6.261, 5.508, 20.341], [0.846, 8.975, 22.488], [-0.269, 0.225, 22.199], [-0.592, 5.474, 24.015], [4.655, 5.474, 24.018], [8.61, 6.455, 18.031], [2.435, 3.534, 19.943], [8.76, 7.224, 23.592], [7.508, 0.217, 22.012], [3.55, 1.863, 19.62], [1.635, 0.499, 15.472], [9.246, 8.789, 17.03], [7.46, 10.592, 19.85], [2.254, 3.725, 22.008], [8.764, 0.221, 23.592], [7.468, 5.476, 23.966], [7.471, 1.975, 23.967], [0.199, 7.422, 16.373], [2.214, 5.479, 23.962], [1.084, 0.672, 18.304], [4.643, 4.391, 16.215], [6.095, 8.974, 22.496], [2.25, 7.233, 22.006], [-0.271, 3.726, 22.2], [2.218, 1.976, 23.961], [3.507, 7.225, 23.591], [4.658, 1.973, 24.018], [2.246, 7.402, 19.716], [8.527, 4.003, 16.372], [7.468, 8.973, 23.968], [5.024, 5.453, 17.838], [-0.233, 2.034, 17.978], [1.675, 1.635, 12.646], [7.673, 7.301, 16.484], [3.588, 9.842, 14.191], [6.277, 7.31, 18.215], [2.465, 9.499, 15.743], [8.727, 8.795, 19.823], [8.288, 8.258, 12.385], [3.536, 2.08, 16.773], [6.525, 5.931, 16.002], [7.503, 0.226, 16.045], [0.32, 2.791, 16.269], [0.281, 5.363, 16.665], [1.046, 3.572, 18.508], [9.119, 3.3, 18.895], [9.039, 6.99, 15.259], [6.526, 10.401, 18.089], [0.914, 7.52, 11.754], [2.399, 5.149, 14.446], [6.44, 1.71, 15.86]]}, "run_times": ["melt and quench of 2 cells with the learned potential PET-MAD, 64 runs (164 atoms): 2,657 to 6,683 s each on 4 vCPUs (AMD EPYC, Intel Xeon).", "r²SCAN relaxation, 128 runs (164 atoms): 102 to 1,099 s each on 16 vCPUs (AMD EPYC, Intel Xeon).", "HSE06 single point, 4 runs (164 atoms): 450 to 1,037 s each on 16 vCPUs (AMD EPYC, Intel Xeon)."]}